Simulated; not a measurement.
{"formula": "CaSnSiO5", "space_group": "C2/c", "property": "the elastic constants, and the bulk, shear and Young's moduli, in a hybrid", "method": {"name": "small strains in a hybrid, starting from the crystal as relaxed in r²SCAN0", "program": "dft", "run_in": "r²SCAN0", "in_general": "The crystal is strained slightly along each independent direction, in the hybrid that relaxed it and its own magnetic order. Each cell's atoms are relaxed on a coarse k-mesh, and r²SCAN's change of stress on a fine one corrects for that, except in a magnetic or correlated insulator, or where a strain nearly closes r²SCAN's gap. The moduli are Hill's means at 0 K. The DFT code relaxes the crystal and each strained cell's atoms, and gives the stresses. Our own scripts combine them and fit the constants."}, "values": {"bulk_modulus_in_GPa": null, "shear_modulus_in_GPa": null, "Young's_modulus_in_GPa": null}, "structure": {"cell": {"a": 6.66, "b": 8.847, "c": 7.14, "beta": 113.52}, "sites": [["Ca", "4e", 0, 0.3362, 0.25], ["Sn", "4a", 0, 0, 0], ["Si", "4e", 0, 0.6811, 0.25], ["O", "4e", 0, 0.0859, 0.25], ["O", "8f", 0.1078, 0.2129, 0.6274], ["O", "8f", 0.1761, 0.4333, 0.9111]], "relaxed_in": "r²SCAN0", "starting_structure": "a measured one from the Crystallography Open Database"}, "notes_on_the_results": {"notes": ["There are no elastic constants in r²SCAN0. The strained cells are first relaxed in r²SCAN, from r²SCAN0's structure. There a strain of about 1% moves atoms by up to 0.20 Å, too far for the stresses to be taken as linear in it. So in that functional, and at that lattice, the crystal is very soft along that motion, or unstable. Atoms of the site Ca move furthest, one of them roughly along c, under the strain ε₅ = −1.5%, ε₆ = +1.5% (x along a and y in the plane of a and b)."]}, "run_times": {"this_calculation": ["r²SCAN relaxation in a fixed cell for the elastic constants, 9 runs (16 atoms, 96 k-points): from 10 s (5 steps) to 61 s (7 steps) on 16 vCPUs, summing to 3.2 min."]}}